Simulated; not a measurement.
{"formula": "Zn2P2S6", "space_group": "C2/m", "property": "large polarons", "method": {"name": "r²SCAN+rVV10, by Fröhlich's model and Feynman's solution of it, from the band masses, the Born charges and the vibrations at Γ, with the response to a field in r²SCAN", "program": "dft", "known_error": "In our tests on six simple semiconductors and halides, the electrons' coupling lay within 20% of the value that follows from measurements in five (listed by Devreese, arXiv:cond-mat/0004497) and was half of it in CuCl (whose measured phonon we took from memory), and holes, edges of d or f bands and compounds of Pb, Bi or Po weren't tested."}, "notes": ["Masses are in electron masses, at the polar phonons' energy from each band edge, and α is the Fröhlich coupling. The model leaves out short-range forces, which can trap a carrier whatever its α.", "Here k is in the reciprocal vectors of the cell that is given.", "The remaining notes are on the crystal's structure and ground state.", "The gap in r²SCAN+rVV10 is typically 20 to 30% too narrow, by our tests."], "values": {"electron_frohlich_coupling": 1.14, "electron_polaron_binding_meV": 31, "electron_polaron_mass_m_e": 0.4, "hole_frohlich_coupling": 1.71, "hole_polaron_binding_meV": 47, "hole_polaron_mass_m_e": 1.0, "mean_longitudinal_polar_phonon_meV": 27}, "structure": {"cell": {"a": 5.946, "b": 10.297, "c": 6.758, "beta": 106.93}, "sites": [["Zn", "4g", 0, 0.1674, 0], ["P", "4i", 0.4434, 0, 0.8303], ["S", "4i", 0.2505, 0, 0.2462], ["S", "8j", 0.2474, 0.3345, 0.2474]], "relaxed_in": "r²SCAN+rVV10", "starting_structure": "a calculated one from the Materials Project"}, "ground_state": {"method": "r²SCAN+rVV10", "program": "dft", "energy_above_hull_meV_per_atom": 0, "magnetic_order": "none"}, "notes_on_the_results": {"notes": ["ε∞ is 6.04 and ε₀ is 13.4, and 1/ε∞ − 1/ε₀, as a mean over directions, is 0.0852. The longitudinal polar modes that screen most lie between 18 and 74 meV. One mean stands for them only roughly.", "Electrons, at Γ: the conductivity mass is 0.32, and α uses ⟨√m⟩² = 0.34. Summed over the polar modes, α is 1.14, and with a mean phonon of 27 meV the length √(ħ/2mω) is 20.3 Å. The polaron is bound by 31.1 meV, and its mass is 0.40. With the band's anisotropy, the coupling is taken to add to the polaron's mass as α = 1.27 would in a round band. By direction and band, the masses run from about 0.24 to 0.77 or more, so one mass stands for them only roughly.", "Holes, at a point near k = (0.33, 1, −0.4): the conductivity mass is 0.66, and α uses ⟨√m⟩² = 0.80. Summed over the polar modes, α is 1.71, and with a mean phonon of 27 meV the length √(ħ/2mω) is 13.4 Å. The polaron is bound by 46.6 meV, and its mass is 1.0. With the band's anisotropy, the coupling is taken to add to the polaron's mass as α = 2.16 would in a round band. By direction and band, the masses run from about 0.44 to 4.2 or more, so one mass stands for them only roughly."]}, "run_times": {"this_property": ["r²SCAN+rVV10 finite-difference Γ-point phonons with their ground state (10 atoms, 84 k-points): 46 s on 16 vCPUs (AMD EPYC).", "r²SCAN DFPT permittivity and Born charges with their ground state (10 atoms, 84 k-points, further k-points of its own for the field's response): 21 s on 16 vCPUs (AMD EPYC).", "r²SCAN+rVV10 single point with band energies, 2 runs (10 atoms, 48 k-points): 6 s (bands at 105 k-points) and 6 s (bands at 197 k-points) on 16 vCPUs (AMD EPYC).", "r²SCAN+rVV10 single point with band energies, 2 runs (10 atoms, 48 k-points): 7 s (bands at 1 k-point) and 7 s (bands at 10 k-points) on 4 vCPUs (AMD EPYC).", "Together these used 22 vCPU-minutes."]}}